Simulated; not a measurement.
{"formula": "ScPd2", "space_group": "Pnma", "property": "electric field gradients and quadrupole couplings", "method": {"name": "r²SCAN", "program": "our DFT code", "known_error": "In our tests on 74 crystals, 83 quadrupole couplings of various elements lay typically 10% from the measured ones, and within 25% four times in five, though small ones can be far off."}, "notes": ["The gradients are for atoms at rest. Vzz is the tensor's principal value of largest size. A coupling is the size of eQVzz/h, for the isotope's tabulated quadrupole moment Q (Stone, IAEA, INDC(NDS)-0833, 2021). A site's number counts its element's sites in the structure's order."], "caution": "Some of these results are doubtful; see the notes after them.", "structure": {"cell": {"a": 5.571, "b": 4.131, "c": 8.535}, "sites": [["Sc", "4c", 0.1642, 0.25, 0.109], ["Pd", "4c", 0.0912, 0.25, 0.766], ["Pd", "4c", 0.1511, 0.25, 0.4298]], "relaxed_in": "r²SCAN", "starting_structure": "a calculated one from the Alexandria database"}, "values": {"sites": {"Sc": {"Vzz_1e21_V_per_m2": 1.34, "asymmetry": 0.97, "isotope": "45Sc", "quadrupole_coupling_size_MHz": 7.14, "highest_NQR_line_MHz": 1.37}, "Pd1": {"Vzz_1e21_V_per_m2": -10.3, "asymmetry": 0.16, "isotope": "105Pd", "quadrupole_coupling_size_MHz": 164, "highest_NQR_line_MHz": 48.9}, "Pd2": {"Vzz_1e21_V_per_m2": 8.5, "asymmetry": 0.1, "isotope": "105Pd", "quadrupole_coupling_size_MHz": 136, "highest_NQR_line_MHz": 40.6}}}, "ground_state": {"method": "r²SCAN", "program": "our DFT code", "energy_above_hull_meV_per_atom": 1, "magnetic_order": "none"}, "notes_on_the_results": {"notes": ["At Sc, a coarser mesh of k-points changes the gradient by 5%.", "The gradient at Pd1 and Pd2 is what is left of large parts that cancel. In our repeats of gradients over 0.3 × 10²¹ V/m² that passed our other checks, our DFT code's and VASP's sizes differed by over a quarter at 3 of 36 sites of Pd and 12 of 55 of Pt.", "At Pd1 and Pd2, a coarser mesh of k-points may change the gradient by up to a quarter, or by 0.04 × 10²¹ V/m² where it is small.", "Where the asymmetry is near 1, Vzz's sign and axis say little."]}, "run_times": {"this_property": ["Our DFT code, r²SCAN single point with electric field gradients, 2 runs (12 atoms): 9 s (480 k-points) and 16 s (972 k-points) on 16 vCPUs (AMD EPYC)."]}}